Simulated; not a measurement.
{"film": "amorphous InGaZnO₄ of low density (5.24 g/cm³)", "defect": "an added H₂ molecule", "series": "H₂ molecules in amorphous InGaZnO₄ of low density (5.24 g/cm³), from site to site", "method": "Plane-wave PAW DFT in our DFT code, at the one k-point (¼, ¼, ¼) and at the film's own fixed lattice. r²SCAN found the structures, with the middle of a smooth cutoff at 330 eV in the searches and then at 540 eV. HSE06, DD-PBE0 and HISS are single points at those structures, at 510 eV. DD-PBE0 has 1/ε∞ = 0.307 of exact exchange, by the film's calculated ε∞, and HISS is a double range-separated hybrid. An even number of electrons was relaxed without spin, and then tested for a lower magnetic state in r²SCAN, but in the hybrids only at saddles with a narrow gap. \"HSE06, relaxed\" is no single point, but has each structure converged again in HSE06. At each charge DFT relaxed starting structures about the site, and for a full shell that stayed there a learned potential proposed more. The lowest form at the site was taken, which needn't be the lowest in the cell. Where hops were searched, it then settled, step by step, into any lower minimum that it reaches with its electrons kept, either over less than 0.2 eV or, if that minimum is no hop away, by a way no higher than its lowest hop. Values are for the settled form unless they say otherwise. Only intact H₂ was searched, and a split pair may lie lower. Its turning is treated as a harmonic vibration, which is crude in a wide void. A formation energy has the Fermi level at the conduction edge, counts O from ½O₂ and H from ½H₂ at rest, and has Kumagai and Oba's correction for a charge's images. A level (q/q′) is the Fermi level at which those charges tie. Levels are counted from the same method's conduction edge in the perfect cell, with its atoms at rest, so a negative one is in the gap and a positive one in the band. That edge is at Γ, from a 2×2×2 mesh. Electrons that spread over more than a quarter of the atoms are the band's, and give no value. Atoms' shares and charges, lengths and harmonic wavenumbers are r²SCAN's. A free energy adds the ideal gas and three modes for each atom that comes or goes, and no other change in the film's vibrations or edges. To see whether the glass itself had relaxed, each full shell's form was undone, with any missing O put back in the best of up to 25 holes. A form one hop away wasn't, and may include such a gain. It's the end of one of the lowest few hops, and others may end lower. In, Ga and Zn count as bonded to O within 2.65, 2.35 and 2.5 Å, and to H within 2.45, 2.2 and 2.25. A bond to O is broken or made if it passes that by 0.15 Å on both sides. Coordinates are in Å from the O, the vacant site, the H or the middle of two H.", "film's_making": "The film is modelled by 8 cubic, periodic and stoichiometric cells of 168 atoms, with no surface and no hydrogen of their own. A learned potential cooled each from a melt, at 10 K/ps from 1,900 to 700 K, in a swollen box that it then released, which left it less dense, with wider voids. r²SCAN relaxed the cells to zero pressure, though a cube keeps a shear stress of about 1 GPa, and aged them: it put a vacancy (neutral, and +2) or a proton at each O, or a hydride beside each metal atom, relaxed, undid that and relaxed again, and kept any form that was over 0.04 eV lower with no O–O or metal–metal bond. A wider search can still find lower ones. A sputtered or ALD film isn't made so, and its structure may differ.", "known_errors": "At 34 sites r²SCAN's search was repeated with twice the effort and another seed. Of their 60 forms, 49 kept their energy within 0.05 eV. Seven came out lower, by up to 0.4 eV (about 30% of r²SCAN's gap), and four higher, by up to 0.75. Forms in five compositions were relaxed again in cells eight times as large, in r²SCAN at the lower cutoff and with no new search. Some bare vacancies then gave their electrons to the band, and fell by 0.4 to 1.5 eV (30% of r²SCAN's gap or more), so the small cell can hold forms that a film wouldn't. They were all three neutral ones whose filled level lay within 0.3 eV of the conduction edge, three of 13 from there to 0.7, and seven of nine at +1 within 0.6, but none of 13 deeper forms. With electrons kept at the defect, 39 levels moved by 0.05 eV (root mean square; 4% of that gap), and 81 formation energies by 0.06, but 20 others, in which more than five atoms move over 0.5 Å, by 0.18 (15%). At the same structures, 16 r²SCAN levels differed in VASP by 0.04 eV, and 40 formation energies by 0.07 (root mean squares; 3 and 5% of the gap). From each method's conduction edge, 29 levels lay on average 0.57 eV higher in r²SCAN than in the RPA with G₀W₀'s edge, and 0.40 higher in HSE06 (19 and 14% of G₀W₀'s gap). DD-PBE0's and HISS's differed from the RPA's by 2 and 5% of it (root mean squares), though their gaps are 17% wider.", "lab_check": "We found no measured energy of H₂ in such a film, so that is unchecked. In crystalline ZnO, r²SCAN's harmonic H–H stretch was 1.4% under the one that measured lines imply.", "cell": {"atoms": "In24 Ga24 Zn24 O96", "side_Å": 13.19, "film's_density_g/cm³": 5.24}, "site": "cell 5, site 79, an O that was chosen beside its cell's widest void", "cell's_gap_eV": {"r²SCAN": 1.35, "HSE06": 2.49, "DD-PBE0": 3.74, "HISS": 3.38, "HSE06, relaxed": 2.54}, "charges": [{"charge": "0", "starting_structures": "33, of which 6 went to another place or bonding", "hydrogen_is": "H₂", "hydrogen": [{"nearest_O_Å": 2.574, "other_H_Å": 0.756, "Bader_charge_e": -0.01}, {"nearest_O_Å": 2.778, "other_H_Å": 0.756, "Bader_charge_e": 0.02}], "from_the_chosen_site_Å": 3.01, "film's_change": {"furthest_move": "Zn by 0.11 Å"}, "atoms_within_3.5_Å_xyz": "H -0.32 0.06 0.19; H 0.32 -0.06 -0.19; Zn 0.63 -1.11 1.87; O -1.61 1.50 1.89; O 1.49 1.47 -2.19; O 1.14 -2.67 0.96; O -1.09 -1.13 2.65; O 2.51 1.68 0.75; Zn -2.47 -1.56 1.28; Ga -1.55 2.92 0.70; O 0.16 3.38 -0.05; O 1.44 0.05 3.13; Zn -0.13 1.32 3.20", "H's_wavenumbers_cm⁻¹": [4202, 585, 394, 301, 221, 180], "formation_energy_eV": {"r²SCAN": -0.15, "HSE06": -0.06, "DD-PBE0": -0.07, "HISS": -0.1, "HSE06, relaxed": -0.06}, "a_lower_form_one_hop_away": {"hop": "from H₂ to one H on metal and a hydroxyl", "barrier_in_r²SCAN_eV": 0.29, "formation_energy_eV": {"r²SCAN": -0.37, "HSE06": -0.31, "DD-PBE0": -0.34, "HISS": -0.33, "HSE06, relaxed": -0.32}}, "to_add_for_a_free_energy_eV": {"for its H, against 0.05 bar of H₂": {"100 °C": 0.54, "250 °C": 0.73, "400 °C": 0.92}}}], "note_on_the_runs": "A run of rough relaxations has up to four, with the time of all and the steps of the longest.", "run_times": ["rough r²SCAN relaxations of a search, in our DFT code, 11 runs (168 to 170 atoms): 48 to 609 s each on 8 vCPUs (AMD EPYC).", "relaxations with a learned potential, and not DFT (170 atoms): 4 s on one shared H100.", "r²SCAN relaxation and single point, in our DFT code, 2 runs (168 to 170 atoms): 262 to 293 s each on 8 vCPUs (AMD EPYC).", "single points in HSE06, DD-PBE0, HISS, with the search for lower states, in our DFT code, 2 runs (168 to 170 atoms): 46 to 47 s each on one H200.", "HSE06 relaxation and single point, in our DFT code, 2 runs (168 to 170 atoms): 26 to 27 s each on one H200.", "r²SCAN force constants by finite differences, in our DFT code (170 atoms): 945 s on 8 vCPUs (AMD EPYC).", "the molecule H₂ in each method, in our DFT code (2 atoms): 47 s on one H200.", "single points in r²SCAN, HSE06, DD-PBE0, HISS, with the search for lower states, in our DFT code (168 atoms): 127 s on one H200.", "single points in HSE06, with the search for lower states, in our DFT code (168 atoms): 38 s on one H200."]}